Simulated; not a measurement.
{"formula": "C13H16N6O", "space_group": "P-1", "property": "Bader charges", "method": {"name": "r²SCAN+rVV10, with Bader's analysis of the density", "program": "our DFT code", "known_error": "In our tests on over 100 crystals, our DFT code's and VASP's mean charges of an element differed by 0.01 e in the median, and by about 0.3 e at most, in perchlorates, where our DFT code's match a calculation with all the electrons."}, "notes": ["Sites are numbered by element in the order of the structure's list, and are given only where an element's atoms differ by 0.05 e or more.", "A Bader charge is not an oxidation state: in a salt it's usually smaller, and in an alloy it also counts how the atoms share the space.", "Our own script averages the atoms' charges, and gives any maximum of the density on a bond between two like atoms of a non-metal or metalloid to those atoms.", "The remaining notes are on the crystal's structure and ground state.", "In a crystal of molecules, the gap in r²SCAN+rVV10 was typically 35 to 45% narrower than by G₀W₀ in our tests."], "values": {"mean_charges_e": {"C": 0.48, "H": 0.17, "O": -1.19, "N": -1.31}, "charges_of_unlike_sites_e": {"C1": 0.44, "C2": 1.01, "C3": 1.64, "C4": 1.16, "C5": -0.01, "C6": 1.08, "C7": 0.56, "C8": 0.38, "C9": 0.36, "C10": -0.1, "C11": -0.11, "C12": -0.07, "C13": -0.09, "H1": 0.04, "H2": 0.61, "H3": 0.49, "H4": 0.49, "H5": 0.04, "H6": 0.08, "H7": 0.04, "H8": 0.44, "H9": 0.11, "H10": 0.04, "H11": 0.08, "H12": 0.06, "H13": 0.06, "H14": 0.07, "H15": 0.07, "H16": 0.06}, "mean_basin_volumes_Å3": {"C": 8.5, "H": 5.4, "O": 15.2, "N": 15.0}}, "structure": {"cell": {"a": 5.71, "b": 9.93, "c": 12.116, "alpha": 65.33, "beta": 75.73, "gamma": 85.54}, "sites": [["C", "2i", 0.0007, 0.4597, 0.2446], ["C", "2i", 0.0755, 0.6859, 0.7172], ["C", "2i", 0.1399, 0.2278, 0.4267], ["C", "2i", 0.1463, 0.483, 0.3148], ["C", "2i", 0.1699, 0.9032, 0.845], ["C", "2i", 0.2271, 0.5336, 0.8732], ["C", "2i", 0.2506, 0.8936, 0.9608], ["C", "2i", 0.3213, 0.6501, 0.3767], ["C", "2i", 0.3432, 0.8067, 0.7905], ["C", "2i", 0.364, 0.8097, 0.3465], ["C", "2i", 0.4244, 0.2872, 0.6706], ["C", "2i", 0.4718, 0.8009, 0.9627], ["C", "2i", 0.4779, 0.2453, 0.1288], ["H", "2i", -0.0171, 0.8634, 0.8715], ["H", "2i", 0.0067, 0.7382, 0.0831], ["H", "2i", 0.1537, 0.7071, 0.2268], ["H", "2i", 0.1507, 0.0094, 0.5503], ["H", "2i", 0.1774, 0.0178, 0.7768], ["H", "2i", 0.2677, 0.5739, 0.4742], ["H", "2i", 0.2927, 1.0044, 0.9505], ["H", "2i", 0.318, 0.1385, 0.5638], ["H", "2i", 0.3282, 0.498, 0.9444], ["H", "2i", 0.3162, 0.8911, 0.2626], ["H", "2i", 0.3108, 0.3237, 0.6043], ["H", "2i", 0.3275, 0.8421, 0.424], ["H", "2i", 0.3348, 0.2692, 0.7655], ["H", "2i", 0.3277, 0.313, 0.1468], ["H", "2i", 0.4332, 0.8704, 0.6923], ["H", "2i", 0.4245, 0.2241, 0.9674], ["O", "2i", 0.0693, 0.8336, 0.0744], ["N", "2i", 0.0133, 0.8066, 0.6273], ["N", "2i", 0.0966, 0.4464, 0.8534], ["N", "2i", 0.2061, 0.6196, 0.2973], ["N", "2i", 0.2178, 0.3641, 0.4033], ["N", "2i", 0.2222, 0.6796, 0.7935], ["N", "2i", 0.2303, 0.1127, 0.5123]], "relaxed_in": "r²SCAN+rVV10", "starting_structure": "a measured one from the Crystallography Open Database"}, "ground_state": {"method": "r²SCAN+rVV10", "program": "our DFT code", "energy_above_hull_meV_per_atom": 197, "magnetic_order": "none"}, "run_times": {"this_property": ["Our DFT code, r²SCAN+rVV10 single point with Bader charges (72 atoms, 72 k-points): 38 s on 16 vCPUs (AMD EPYC)."]}}